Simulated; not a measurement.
{"formula": "NaGdCu2F8", "space_group": "I422", "property": "magnetic ordering temperature, exchange couplings and magnons", "method": {"name": "r²SCAN+U (U = 3 eV on Cu) fit to collinear orders' energies, with a classical Monte Carlo", "program": "The DFT code and UppASD 6.0.2", "known_error": "Our tests had too few crystals with such spins to give its error."}, "notes": ["These values belong to the calculated collinear order, which may well not be the real one, and another order would have others.", "The couplings are from the energies of collinear orders, with the relaxed crystal held. 13 runs were made, in cells of up to 24 atoms. The k-meshes have 36 to 75 points.", "The Curie–Weiss temperature is much rougher than an ordering temperature, and can have the wrong sign where couplings compete.", "With a U the couplings and magnons may still be too strong. Classical spins order too low, which can hide that in the temperature.", "The remaining notes are on the crystal's structure and ground state.", "In our tests on five chlorides and bromides, the gap in r²SCAN with a U was up to 1.5 eV too narrow. We have tested no fluoride, whose gap may be several eV too narrow.", "r²SCAN+U can choose the wrong magnetic order, or give one to a crystal that really has none."], "caution": "Some of these results are doubtful; see the notes after them.", "structure": {"cell": {"a": 5.386, "c": 10.351}, "sites": [["Na", "2a", 0, 0, 0], ["Gd", "2b", 0, 0, 0.5], ["Cu", "4d", 0, 0.5, 0.25], ["F", "16k", 0.1725, 0.3136, 0.623]], "relaxed_in": "r²SCAN+U (U = 3 eV on Cu)", "starting_structure": "a calculated one from the Materials Project"}, "values": {"curie_temperature_K": null}, "ground_state": {"method": "r²SCAN+U", "program": "dft", "energy_above_hull_meV_per_atom": 0, "magnetic_order": "ferrimagnetic", "kind_of_order_is_decided_in_this_method": false}, "notes_on_the_results": {"notes": ["Without a U, this fit gave KCuF₃ five times its measured temperature, so with spins on Cu none of the figures below is given as a value.", "They are fitted to E = −Σ J e·e over pairs of unit vectors, so a positive J favours parallel spins. There are 7 couplings, out to 6.4 Å, which take in those of longer bonds. The fit has no separate term for one bond within that reach, at 6.43 Å, so its coupling is either missing or taken in by others. The fit misses the energies by 0.00 meV per spin, where those energies span 1.6 meV per spin. The spins are Gd 7.0 and Cu 1.0 μB, by the orders' net moments.", "The chief couplings in meV, each with the first atom's number of such neighbours and how their spins lie: Gd–Cu −0.30 (8 at 3.73 Å, opposed); Cu–Cu +0.03 (4 at 3.81 Å, parallel), −0.02 (2 at 5.18 Å, parallel), −0.01 (4 at 5.39 Å, parallel), −0.20 (4 at 6.43 Å, parallel); Gd–Gd 0.00 (4 at 5.39 Å, parallel), 0.00 (8 at 6.43 Å, parallel).", "All of one atom's couplings add up to: Gd +2.41, Cu +0.48 meV. In such a sum each counts as positive where it favours this order. In the model, parallel spins lie 1.6 meV per spin above this order, with the structure held.", "Cooled in UppASD, the model ends in a spiral or canted state, 0.04 meV per spin below this order. That gain is 6.7% of the cooled state's energy. In that state the Gd–Cu pairs at 3.73 Å that are opposed in this order have a mean cosine of −0.73, and the Cu–Cu pairs at 6.43 Å that are parallel in this order have a mean cosine of +0.06.", "In a classical Monte Carlo (UppASD) the cooled state orders at 2.5 K, against 5.3 K in mean field. That state isn't the collinear order that was calculated. The Curie–Weiss temperature is −2.7 K for these classical spins. In a ferrimagnet the Curie–Weiss temperature describes only the susceptibility far above the transition, and says little about the transition itself.", "With the same couplings, quantum spins that all had one S would have mean-field and Curie–Weiss temperatures (S + 1)/S times as large as these classical ones. But the model's moments differ in size, and if the real spins do too, no such factor holds.", "The remaining notes are on the crystal's structure and ground state.", "The magnetic order is undecided, since the lowest states are too close to rank with confidence.", "The gap depends on the order: in r²SCAN+U and on the same k-points, another state, with opposed spins and no net moment, has a gap that is 0.16 eV wider."]}, "run_times": {"this_property": ["r²SCAN+U single point, 12 runs (spin-polarised): from 21 s (12 atoms, 75 k-points) to 94 s (24 atoms, 36 k-points) on 4 vCPUs (Intel Xeon), summing to 10 min.", "r²SCAN+U single point (24 atoms, 36 k-points, spin-polarised): 21 s on 16 vCPUs (Intel Xeon).", "UppASD, classical Heisenberg Monte Carlo temperature scan with the model's ground state (3 spins and 28 couplings per cell, supercells of some thousands of spins): 33 s on 16 vCPUs (Intel Xeon).", "Together these used 55 vCPU-minutes."]}}